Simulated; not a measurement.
{"formula": "NiCu4Ga", "space_group": "C2/m", "property": "relaxed structure and formation energy", "method": {"name": "r²SCAN", "program": "dft", "known_error": "On alloys and other crystals with few anions or none in our tests, it missed measured formation enthalpies by 0.05 eV per atom and volumes by 1.5% on average. Its competing phases and elements may have used any of our builds. Put on one zero, their energies agreed within 0.13 meV per atom in nine of ten, but about one magnetic run in fifty ended in another state."}, "notes": ["A learned potential took the relaxation's first steps, and DFT finished it. No distortion of lower symmetry was looked for, except any that an order of spins or orbitals brings, so the crystal may be unstable against one.", "The hull is built from a list of measured and predicted phases of these elements, in the same method. Most of those were relaxed by a learned potential and then loosely by DFT, which in a few left the potential's cell as it was.", "In our tests the cohesive energies of 22 transition metals missed by 0.4 eV per atom on average, and a compound carries its elements' errors in proportion.", "The states at the Fermi level are averaged over about 0.1 eV.", "A label such as Cu1 counts that element's sites, in the structure's order.", "The formation energy is relative to ferromagnetic fcc Ni, fcc Cu and α-Ga.", "Our list of phases has no other structure of this formula, so none was compared."], "values": {"formation_energy_eV_per_atom": -0.086, "energy_above_hull_meV_per_atom": 48, "cohesive_energy_eV_per_atom": 3.93, "band_gap_eV": 0.0, "states_at_fermi_level_per_eV_per_atom": 0.39, "unenhanced_sommerfeld_coefficient_mJ_per_K2_per_mol_of_atoms": 0.92, "density_g_per_cm3": 9.09, "volume_Å3_per_atom": 11.65, "magnetic_order": "none", "dimensions_of_bonding": 3, "is_polar": false, "nearest_neighbours_Å": {"Cu–Cu": 2.46, "Ni–Ga": 2.5}, "neighbours": {"Ni": "2 Ga at 2.50 Å and 10 Cu (2 at 2.53, 4 at 2.54 and 4 at 2.56 Å) [cuboctahedron]", "Cu1": "7 Cu at 2.46 to 2.56 Å, 3 Ni (1 at 2.53 and 2 at 2.56 Å) and 2 Ga at 2.56 Å [cuboctahedron]", "Cu2": "7 Cu at 2.46 to 2.58 Å, 3 Ga (1 at 2.53 and 2 at 2.58 Å) and 2 Ni at 2.54 Å [cuboctahedron]", "Ga": "2 Ni at 2.50 Å and 10 Cu (2 at 2.53, 4 at 2.56 and 4 at 2.58 Å) [cuboctahedron]"}, "shortest_distances_of_other_pairs_Å": {"Ni–Ni": 3.68, "Ga–Ga": 3.68}, "lowest_mixture_of_other_formulas": [{"formula": "Cu", "share_of_atoms": 0.667}, {"formula": "NiGa", "space_group": "P6/mmm", "share_of_atoms": 0.333, "formation_energy_eV_per_atom": -0.402, "structure_is_by_analogy": true}], "energy_above_that_mixture_meV_per_atom": 48}, "structure": {"cell": {"a": 8.033, "b": 3.675, "c": 5.007, "beta": 108.92}, "sites": [["Ni", "2a", 0, 0, 0], ["Cu", "4i", 0.333, 0, 0.1625], ["Cu", "4i", 0.3334, 0, 0.672], ["Ga", "2c", 0, 0, 0.5]], "relaxed_in": "r²SCAN", "before_relaxation": {"source": "a calculated one from the Alexandria database", "space_group": "C2/m", "cell": {"a": 8.091, "b": 3.718, "c": 5.094, "beta": 108.2}, "sites": [["Ni", "2a", 0, 0, 0], ["Cu", "4i", 0.3334, 0, 0.1627], ["Cu", "4i", 0.3333, 0, 0.6725], ["Ga", "2c", 0, 0, 0.5]]}}, "notes_on_the_results": {"notes": ["The NiGa in the mixture lies 41 meV per atom below a measured form, which is in space group Pm-3m (COD 1523760).", "No lower state came from starting with parallel or opposed spins."]}, "run_times": {"relaxation_and_ground_state": ["The learned potential PET-OMat, first guess at the structure, which DFT may not use (6 atoms): 6 s on 4 vCPUs (AMD EPYC).", "r²SCAN single point, 8 runs (6 atoms): from 8 s (480 k-points, light settings) to 30 s (1,470 k-points) on 4 vCPUs (AMD EPYC), summing to 2.0 min.", "r²SCAN single point, 4 runs (12 atoms, spin-polarised, light settings): from 12 s (240 k-points) to 20 s (288 k-points) on 16 vCPUs (AMD EPYC), summing to 64 s.", "r²SCAN relaxation, 2 runs (6 atoms, 6 steps): 10 s (540 k-points) and 18 s (1,470 k-points) on 16 vCPUs (AMD EPYC).", "r²SCAN single point with band energies (6 atoms, 600 k-points, bands at 860 k-points): 10 s on 16 vCPUs (AMD EPYC).", "Together these used 35 vCPU-minutes."]}}